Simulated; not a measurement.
{"formula": "Ti6NbZn5", "space_group": "Cmmm", "property": "surface energy and work function", "of": {"face": "(0 0 1)", "terminations": ["3 Ti, with NbZn2 at 1.56 Å beneath it as cut", "3 Zn, with 3 Ti at 1.57 Å beneath it as cut"]}, "method": {"name": "r²SCAN on a slab", "program": "dft", "known_error": "In our r²SCAN tests on four faces of Fe and Ni, work functions were 0.25 to 1.0 eV too low, and Fe's mean surface energy matched measurement; other magnets' are untested."}, "notes": ["The slab was started in the crystal's magnetic order, and no other was tried at the face.", "The surface stress is rough: in our test on one face of a metal, it went from 0.8 to 1.9 N/m with the mesh and the thickness.", "The moments are sizes, for each element's outermost atoms, however deep those lie. Each is within a sphere whose radius is about 0.4 of its atom's shortest bond, so a change in that bond at the face changes the value by that alone.", "The cut breaks 39.9 Ti–Zn (2.73 to 2.74 Å), 10.0 Ti–Ti (3.11 to 3.16 Å), 6.7 Zn–Zn (3.14 Å) and 3.3 Nb–Zn (3.14 Å) bonds per nm², for the two new faces together.", "The slab's two sides differ, so its energy and stress are their means, and any pair of numbers is in the order of the terminations.", "The slab is bare and stoichiometric. A learned potential (PET-OMat) chose its cut and starting positions, from which r²SCAN relaxed it, with its middle held. A reconstruction may have been missed, and no other thickness was tried."], "caution": "The crystal's structure or ground state is in some doubt; see the notes after the results.", "values": {"mean_surface_energy_J_per_m2": 1.88, "work_function_eV": [3.76, 4.25], "mean_tensile_surface_stress_averaged_over_directions_N_per_m": 2.3, "outer_atoms_move_out_from_slab_middle_A": [{"Ti": -0.05}, {"Zn": 0.03}], "moment_within_spheres_of_topmost_atoms_μB": [{"Ti": {"least": 0.38, "greatest": 1.02}}, {"Ti": {"least": 0.15, "greatest": 0.72}}], "their_moment_within_spheres_in_the_crystal_μB": [{"Ti": 0.29}, {"Ti": 0.29}]}, "structure": {"cell": {"a": 4.478, "b": 13.419, "c": 6.272}, "sites": [["Ti", "4k", 0, 0, 0.2522], ["Ti", "8n", 0, 0.3329, 0.2478], ["Nb", "2b", 0.5, 0, 0], ["Zn", "2c", 0.5, 0, 0.5], ["Zn", "4i", 0, 0.1616, 0], ["Zn", "4j", 0, 0.1675, 0.5]], "relaxed_in": "r²SCAN", "starting_structure": "a calculated one from the Alexandria database", "slab": {"atoms": 24, "thickness_A": 12.5, "surface_cell": {"a": 4.48, "b": 7.07, "gamma": 71.5}}}, "ground_state": {"method": "r²SCAN", "program": "dft", "energy_above_hull_meV_per_atom": 34, "magnetic_order": "antiferromagnetic", "kind_of_order_is_decided_in_this_method": false}, "notes_on_the_results": {"notes": ["The remaining notes are on the crystal's structure and ground state.", "The magnetic order is undecided, since the lowest states are too close to rank with confidence. DFT often gives a metal weak moments that the real one lacks, so this one's may not be real."]}, "run_times": {"this_property": ["The learned potential PET-OMat, first guess at the structure, which DFT may not use (24 atoms): 9 s on 4 vCPUs (Intel Xeon).", "The learned potential PET-OMat, screening and relaxations of candidate slabs, 3 runs (at most 96 atoms): from 69 s (1 face) to 3.0 min (9 faces) on 16 vCPUs (AMD EPYC), summing to 5.3 min.", "r²SCAN relaxation in a fixed cell, 5 runs (spin-polarised, cell with vacuum): from 59 s (48 atoms, 27 k-points, 5 steps) to 9.6 min (72 atoms, 18 k-points, 5 steps) on 16 vCPUs (AMD EPYC), summing to 23 min.", "r²SCAN single point, 8 runs (spin-polarised): from 79 s (48 atoms, 65 k-points, cell with vacuum) to 10 min (72 atoms, 39 k-points, cell with vacuum) on 16 vCPUs, summing to 27 min.", "Together these used 15 vCPU-hours.", "These runs were for 5 cuts of its faces together."]}}